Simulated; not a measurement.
{"formula": "BaGeTeO6", "space_group": "P312", "property": "point defect", "of": {"defect": "Sm on Ba's site"}, "method": {"name": "HSE06 supercell at one k-point, with the atoms held where r²SCAN left them after a search in PBEsol, and corrected for its size, with the 4f electrons of Sm held in the core, as many as Sm³⁺ has", "program": "VASP 6.6.1, with our DFT code for the band gap and the permittivities, and pydefect 0.10.1 for the correction", "known_error": "This sort of defect wasn't checked systematically, but donors' levels deeper than 0.1 eV were 0.3 eV from measured ones on average, and anion vacancies' 0.5 eV; any level at which the 4f shell of Sm gains or loses an electron is missing, and so is any charge that needs one."}, "notes": ["Charges from +1 to −1 were calculated, in a supercell of 72 atoms whose images lie 10.2 Å apart. There, at one mean-value k-point, away from Γ, VASP relaxed ten defect structures with PBEsol, and then, with r²SCAN, the best at each charge that the defect held. A relaxation stops, often at its first step in the second functional, once it is predicted to gain under 4 meV more in the first or 8 meV in the second, and that gain is counted. One that runs out of steps may have up to 50 meV left. The size correction (after Kumagai and Oba) uses a static permittivity of 7.8 to 10.6 by axis.", "VASP then ran HSE06 on three of the defect's structures and on the perfect cell, with the atoms held. Those are the states that were stable in r²SCAN or might become so, and the hybrid hasn't tested any other charge. The valence-band top is the perfect cell's highest level, moved by r²SCAN's step from its k-point to the true top, and the gap of 5.0 eV is HSE06's by our DFT code. These values leave out spin–orbit coupling, which hardly changes the ground state's gap.", "The 4f electrons of Sm are held in the core, so any band edge, level or trapping that they would bring is left out.", "This Sm has its usual valence at a charge of +1, so at −1 the last electrons may be trapped on the host's atoms beside it. Only the nearest neighbours are listed, so longer bonds may be left out.", "The remaining notes are on the crystal's structure and ground state.", "The gap in r²SCAN is typically 20 to 30% too narrow, by our tests."], "caution": "Some of these results are doubtful; see the notes after them.", "values": {"host_band_gap_eV": 5.03, "stable_charges": null, "transition_levels": [{"charges": "+1/-1", "above_valence_band_eV": null, "below_conduction_band_eV": null}]}, "structure": {"cell": {"a": 5.11, "c": 5.848}, "sites": [["Ba", "1a", 0, 0, 0], ["Ge", "1d", "1/3", "2/3", 0.5], ["Te", "1f", "2/3", "1/3", 0.5], ["O", "6l", 0.0039, 0.3885, 0.6856]], "relaxed_in": "r²SCAN", "starting_structure": "a calculated one, made by putting other elements into a structure from the Materials Project or the Crystallography Open Database and relaxing it with the learned potential PET-OMat"}, "ground_state": {"method": "r²SCAN", "program": "our DFT code", "energy_above_hull_meV_per_atom": 0, "magnetic_order": "none"}, "notes_on_the_results": {"notes": ["As the Fermi level rises through the gap, the defect's charge seems to go from +1 to −1. (+1/−1) isn't settled: at a charge of 0, the study in r²SCAN, with self-interaction taken out, traps its electron, and the hybrid binds it less than that study does, and by under 0.6 eV if at all, on a structure from that study. Whatever that state's energy, the charges +1 and −1 cross 4.34 eV above the valence-band top and 0.68 eV below the conduction-band bottom, so the donor level is at least that deep. The charge of −1 may not be stable at all, since the state at a charge of 0 may lie lower.", "Counting from the valence-band top, the study from r²SCAN's energies, in the same gap, has (+1/0) at 4.02 eV; (0/−1) unsettled at 4.82 eV. That study's energy at a charge of 0 isn't plain r²SCAN's, whose self-interaction tends to spread a carrier. The trapped electron's energy is taken from its orbital, as calculated in the same structure without that carrier. Not all of that study's levels are settled.", "At a charge of +1, it has 6 O at 2.52 to 2.55 Å, where Ba had 6 O at 2.70 Å. At a charge of −1, it has 6 O at 2.09 to 2.76 Å, where Ba had 6 O at 2.70 Å, and one O atom has moved 0.7 Å towards the defect's site.", "With self-interaction taken out, the study in r²SCAN traps an electron 1.01 eV from the conduction-band bottom, at a charge of 0. Methods can differ by half an eV or more on such a carrier, even on one structure.", "These further numbers aren't settled. A state at a charge of 0 isn't counted, since a carrier is bound less than in r²SCAN with its self-interaction taken out. If it is counted, then by HSE06's own states, at +1, 0 and −1, the metastable (+1/0) lies 0.39 eV below the conduction-band bottom.", "HSE06 often makes so wide a gap too narrow, by a few tenths of an eV or, in the widest, by over 2 eV, so levels may lie further from one edge or both than is given, and one just inside the true gap may be missed.", "Another form of this crystal is 3 meV per atom lower, so this one may be unstable to a distortion that this supercell can't hold."]}, "run_times": {"this_property": ["Our DFT code, r²SCAN single point (9 atoms, 81 k-points): 8 s on 4 vCPUs (Intel Xeon).", "Our DFT code, HSE06 single point with band energies (9 atoms, 4×4×4 k-mesh, bands at 1 k-point): 23 s on 16 vCPUs (AMD EPYC).", "Our DFT code, r²SCAN single point with band energies (9 atoms, 180 k-points, bands at 4 k-points): 15 s on 4 vCPUs (AMD EPYC).", "Our DFT code, r²SCAN DFPT Γ-point phonons, permittivity and Born charges with their ground state (9 atoms, 81 k-points, further k-points of its own for the field's response): 20 s on 16 vCPUs (AMD EPYC).", "pydefect, finite-size charge corrections, 14 runs: 2 to 3 s each on 4 vCPUs, summing to 30 s.", "Its runs, timed or not, include those on the perfect crystal, and the semilocal search for the defect's structures."]}}